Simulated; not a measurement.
{"material": "amorphous Lu₀.₆Y₀.₄O₁.₅ on GaN", "family": "amorphous insulators on GaN and silicon carbide", "design": {"channel": "GaN", "host": "Lu", "guest": "Y", "share": 0.4, "nitrogen": 0}, "what": "one cell of amorphous Lu₀.₆Y₀.₄O₁.₅", "formula": "Lu24Y16O60", "method": "Quenched from the melt with the learned potential PET-MAD, which also gave the vibrations, and relaxed with its cell in r²SCAN (our DFT code). The gap with vibrations is from one snapshot, so its difference from the gap at rest is noisy. A gap is at Γ. It passes over one filled level for every 20 anions, and up to as many empty ones that are spread over fewer than ten atoms. The optical permittivity is from r²SCAN in VASP.", "check_against_measurements": {"summary": "Barriers for holes were compared with 18 photoemission values from three groups, mostly of simple oxides on GaN. A change of insulator within one group's values was 0.63 eV off, against 1.03 eV for predicting no change, but among the metal oxides alone it was hardly better than predicting no change. Barriers for electrons failed the same check (1.6 eV off, no better than no change), and oxynitrides, the interface's own dipole and the other properties are unchecked.", "properties": {"barrier for holes": {"bar": "missed, with an error in a change of 0.63 eV, where 0.5 was allowed and predicting no change gives 1.03", "least_change_taken_as_resolved": "0.65 eV"}}, "failed": {"barrier for electrons": "an error in a change of 1.63 eV, against a bar of 0.50 and 1.60 for predicting no change"}}, "known_limit": "Against 12 measured cases on GaN and SiC, ten of this method's conduction edges were within about 0.8 eV, as often high as low. MgO's was about 3 eV too low, and that of an oxide of Al and Ti 1.5 eV too high. So a change in the barrier for electrons between insulators was no better than predicting none.", "caveats": ["By our own rule, a cell is partly crystallised if its cations' strongest Bragg peak is over half a perfect crystal's. Glassy ones have 0.15 to 0.4 of it, and some lie between.", "The hybrid's gaps of these glasses can miss those of real films by about 2 eV either way. Silica's is 9.9 eV against a measured 8.9 (Afanas'ev and Stesmans, 2000), and MgO's barriers on GaN are 2.3 eV for holes and 0.1 for electrons, against a measured 1.2 and 2.8 (Supardan and colleagues, 2019)."], "quench_ps": 14.7, "partly_crystallised": true, "density_g_cm3": 7.567, "optical_permittivity_zz": 3.778, "gap_ev": {"r2scan": 4.045, "hse06": 5.128, "dielectric_dependent_pbe0": 5.995, "dielectric_dependent_pbe0_with_vibrations": 5.918}, "cations": {"Lu": {"anions_around": 5.875, "median_bond_angstrom": 2.224}, "Y": {"anions_around": 6.25, "median_bond_angstrom": 2.302}}, "largest_force_left_ev_angstrom": 0.036, "structure_from_learned_potential": {"lattice_angstrom": [[11.306, 0.0, 0.0], [0.0, 11.306, 0.0], [0.0, 0.0, 11.306]], "sites_fractional": [["O", 0.8229, 0.4274, 0.6669], ["Lu", 0.9911, 0.0391, 0.8526], ["Lu", 0.6446, 0.0742, 0.3556], ["Lu", 0.0183, 0.3793, 0.7599], ["O", 0.7721, 0.633, 0.1529], ["O", 0.2686, 0.6658, 0.1121], ["O", 0.7124, 0.4343, 0.9092], ["Lu", 0.6976, 0.7642, 0.4735], ["Lu", 0.8775, 0.1385, 0.5793], ["Y", 0.8798, 0.4265, 0.0318], ["O", 0.2839, 0.179, 0.2254], ["O", 0.0477, 0.9572, 0.285], ["Lu", 0.0453, 0.8495, 0.468], ["Y", 0.3785, 0.3591, 0.729], ["O", 0.5961, 0.1719, 0.97], ["O", 0.2773, 0.4038, 0.0936], ["O", 0.9429, 0.2038, 0.748], ["O", 0.44, 0.3887, 0.9032], ["Lu", 0.6696, 0.4957, 0.2756], ["O", 0.7911, 0.3734, 0.1995], ["Y", 0.8633, 0.7442, 0.9996], ["Lu", 0.9067, 0.5575, 0.5326], ["O", 0.1574, 0.0304, 0.7739], ["O", 0.7056, 0.7809, 0.8527], ["O", 0.6902, 0.1892, 0.6558], ["Y", 0.1451, 0.1209, 0.3508], ["O", 0.7875, 0.4621, 0.421], ["Y", 0.1938, 0.1436, 0.6261], ["O", 0.6477, 0.9052, 0.6065], ["Lu", 0.6834, 0.2379, 0.1269], ["O", 0.376, 0.1534, 0.7094], ["O", 0.8565, 0.6954, 0.6621], ["Y", 0.1831, 0.4297, 0.5067], ["O", 0.7781, 0.8919, 0.0892], ["O", 0.9133, 0.5794, 0.8909], ["O", 0.0481, 0.0743, 0.0201], ["O", 0.6352, 0.889, 0.3424], ["Lu", 0.2728, 0.6906, 0.6899], ["O", 0.6277, 0.6463, 0.6111], ["O", 0.8782, 0.7175, 0.4176], ["O", 0.1827, 0.3252, 0.6902], ["Y", 0.6509, 0.9738, 0.9544], ["Lu", 0.8103, 0.8761, 0.7182], ["O", 0.5884, 0.6508, 0.3555], ["Y", 0.1422, 0.24, 0.0736], ["O", 0.5035, 0.6404, 0.8554], ["Lu", 0.4111, 0.2655, 0.3578], ["O", 0.182, 0.6294, 0.85], ["O", 0.9135, 0.9581, 0.5747], ["Lu", 0.544, 0.0768, 0.654], ["O", 0.523, 0.1563, 0.2243], ["O", 0.4829, 0.0829, 0.4688], ["Y", 0.373, 0.5324, 0.2034], ["O", 0.7901, 0.0346, 0.8291], ["O", 0.3128, 0.142, 0.9926], ["O", 0.2632, 0.2467, 0.4676], ["O", 0.12, 0.7259, 0.339], ["O", 0.5095, 0.644, 0.1089], ["O", 0.7623, 0.105, 0.2186], ["Lu", 0.6865, 0.3482, 0.5405], ["O", 0.4096, 0.7565, 0.5639], ["O", 0.0235, 0.2124, 0.4863], ["O", 0.1198, 0.7635, 0.6179], ["O", 0.5175, 0.8893, 0.0744], ["O", 0.3234, 0.9089, 0.2752], ["Lu", 0.975, 0.6282, 0.2674], ["Lu", 0.632, 0.776, 0.1878], ["Lu", 0.3194, 0.0042, 0.8576], ["Y", 0.7337, 0.5753, 0.7633], ["O", 0.7738, 0.2059, 0.4354], ["Lu", 0.1696, 0.8236, 0.1847], ["Y", 0.374, 0.9126, 0.4527], ["O", 0.0203, 0.208, 0.2264], ["Lu", 0.9149, 0.3234, 0.3397], ["O", 0.0223, 0.4757, 0.4007], ["Lu", 0.3905, 0.7553, 0.9899], ["O", 0.2794, 0.9062, 0.0308], ["O", 0.8354, 0.236, 0.0061], ["Lu", 0.0225, 0.6865, 0.7627], ["Y", 0.1402, 0.5476, 0.0183], ["O", 0.3208, 0.5201, 0.6206], ["Lu", 0.3845, 0.0219, 0.1431], ["O", 0.518, 0.9738, 0.8102], ["O", 0.0242, 0.7269, 0.1039], ["O", 0.5619, 0.3825, 0.3971], ["O", 0.0601, 0.3712, 0.9437], ["O", 0.5388, 0.4088, 0.6392], ["O", 0.2004, 0.9874, 0.4935], ["Y", 0.9229, 0.0348, 0.1582], ["O", 0.5386, 0.4038, 0.1436], ["O", 0.0155, 0.4831, 0.1543], ["O", 0.9558, 0.847, 0.8485], ["Lu", 0.4245, 0.2776, 0.0454], ["Y", 0.7447, 0.238, 0.8393], ["Lu", 0.5568, 0.5128, 0.9756], ["O", 0.3491, 0.8179, 0.8082], ["Y", 0.5317, 0.7878, 0.7308], ["O", 0.0534, 0.5244, 0.6444], ["O", 0.338, 0.464, 0.3772], ["Y", 0.48, 0.5517, 0.5106]]}, "structure_after_r2scan": {"lattice_angstrom": [[11.419, 0.215, -0.079], [0.215, 11.032, -0.076], [-0.079, -0.076, 11.47]], "sites_fractional": [["O", 0.8162, 0.4261, 0.6678], ["Lu", 0.9971, 0.0405, 0.8596], ["Lu", 0.6481, 0.0774, 0.358], ["Lu", 0.0141, 0.3835, 0.7629], ["O", 0.7841, 0.6412, 0.1503], ["O", 0.2753, 0.6633, 0.1054], ["O", 0.7234, 0.4345, 0.9129], ["Lu", 0.6959, 0.7595, 0.4763], ["Lu", 0.8762, 0.1417, 0.5872], ["Y", 0.8878, 0.4218, 0.0365], ["O", 0.2841, 0.1748, 0.235], ["O", 0.0484, 0.9574, 0.2818], ["Lu", 0.0413, 0.8478, 0.4625], ["Y", 0.3633, 0.3634, 0.7267], ["O", 0.602, 0.1764, 0.9696], ["O", 0.284, 0.402, 0.0892], ["O", 0.9426, 0.2054, 0.7549], ["O", 0.4448, 0.3931, 0.8942], ["Lu", 0.6611, 0.4959, 0.2782], ["O", 0.7921, 0.3804, 0.1976], ["Y", 0.87, 0.7491, 0.9981], ["Lu", 0.896, 0.5531, 0.529], ["O", 0.1582, 0.0289, 0.7752], ["O", 0.711, 0.7886, 0.8502], ["O", 0.6868, 0.1923, 0.666], ["Y", 0.1433, 0.1204, 0.3519], ["O", 0.7759, 0.4588, 0.4224], ["Y", 0.1881, 0.1401, 0.6259], ["O", 0.6417, 0.9046, 0.6071], ["Lu", 0.6865, 0.2383, 0.1302], ["O", 0.367, 0.1517, 0.7103], ["O", 0.8477, 0.6979, 0.6584], ["Y", 0.1735, 0.4337, 0.5023], ["O", 0.7807, 0.9032, 0.0873], ["O", 0.9188, 0.5771, 0.8863], ["O", 0.0599, 0.0728, 0.0249], ["O", 0.6485, 0.8899, 0.3423], ["Lu", 0.2682, 0.7002, 0.6892], ["O", 0.6233, 0.6312, 0.6097], ["O", 0.8779, 0.7166, 0.4171], ["O", 0.1743, 0.3269, 0.6867], ["Y", 0.651, 0.9728, 0.9496], ["Lu", 0.8082, 0.8834, 0.7159], ["O", 0.5827, 0.6573, 0.3573], ["Y", 0.1485, 0.2442, 0.0818], ["O", 0.5317, 0.6404, 0.8572], ["Lu", 0.4065, 0.2624, 0.3652], ["O", 0.1791, 0.6217, 0.8379], ["O", 0.9101, 0.9572, 0.574], ["Lu", 0.5404, 0.0851, 0.6537], ["O", 0.5292, 0.1489, 0.2231], ["O", 0.4831, 0.0897, 0.4676], ["Y", 0.3751, 0.5283, 0.2024], ["O", 0.7935, 0.0367, 0.8347], ["O", 0.3168, 0.1414, 0.9985], ["O", 0.2564, 0.2467, 0.47], ["O", 0.1193, 0.7204, 0.3336], ["O", 0.5186, 0.6395, 0.1151], ["O", 0.7814, 0.1266, 0.2435], ["Lu", 0.6769, 0.3541, 0.5469], ["O", 0.4062, 0.7603, 0.5678], ["O", 0.0162, 0.2042, 0.4872], ["O", 0.1126, 0.7654, 0.6155], ["O", 0.5241, 0.8895, 0.072], ["O", 0.3278, 0.9024, 0.2765], ["Lu", 0.9749, 0.6235, 0.2635], ["Lu", 0.6416, 0.7791, 0.1871], ["Lu", 0.3206, 0.0061, 0.8597], ["Y", 0.7357, 0.5819, 0.7702], ["O", 0.7637, 0.2074, 0.4517], ["Lu", 0.1714, 0.823, 0.1841], ["Y", 0.3768, 0.9148, 0.4517], ["O", 0.0229, 0.2137, 0.2274], ["Lu", 0.8989, 0.3078, 0.3443], ["O", 0.0098, 0.4684, 0.3948], ["Lu", 0.4, 0.7548, 0.9952], ["O", 0.2848, 0.9054, 0.0345], ["O", 0.8405, 0.2231, 0.0162], ["Lu", 0.0183, 0.6851, 0.7551], ["Y", 0.1428, 0.5509, 0.0117], ["O", 0.3101, 0.5268, 0.6153], ["Lu", 0.3867, 0.021, 0.1487], ["O", 0.5161, 0.978, 0.8073], ["O", 0.0307, 0.7265, 0.0984], ["O", 0.556, 0.3876, 0.389], ["O", 0.0642, 0.3658, 0.9426], ["O", 0.5077, 0.3842, 0.6164], ["O", 0.2012, 0.983, 0.4916], ["Y", 0.9255, 0.0455, 0.153], ["O", 0.542, 0.3962, 0.1398], ["O", 0.0282, 0.4811, 0.1464], ["O", 0.9568, 0.8482, 0.8468], ["Lu", 0.4323, 0.2773, 0.0313], ["Y", 0.7498, 0.2368, 0.8447], ["Lu", 0.5656, 0.5074, 0.9773], ["O", 0.3554, 0.8125, 0.8151], ["Y", 0.5312, 0.7871, 0.7297], ["O", 0.0433, 0.5223, 0.6371], ["O", 0.3291, 0.4649, 0.3738], ["Y", 0.4667, 0.5515, 0.5063]]}, "run_times": ["r²SCAN and HSE06 on the channel's crystal in our DFT code (4 atoms): 11 s on 16 vCPUs (Intel Xeon).", "melt, quench and vibrations of the glass with PET-MAD, 6 runs (100 atoms): 1,246 to 2,812 s each on 4 vCPUs (AMD EPYC).", "r²SCAN relaxation of the glass in our DFT code, 6 runs (100 atoms): 221 to 1,727 s each on 16 vCPUs (AMD EPYC, Intel Xeon).", "levels of the glass in our DFT code, once with HSE06 and twice with dielectric-dependent PBE0, 6 runs (100 atoms): 574 to 1,264 s each on 16 vCPUs (Intel Xeon).", "melt and quench of the insulator on the channel with PET-MAD, 10 runs (277 atoms): 1,015 to 1,578 s each on 16 vCPUs (AMD EPYC).", "r²SCAN relaxation of the stack in our DFT code, 10 runs (367 atoms): 372 to 1,141 s each on 16 vCPUs (Intel Xeon)."]}